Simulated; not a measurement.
{"formula": "MoMnPt14", "space_group": "P4/mmm", "property": "orbital make-up of the electronic states", "method": {"name": "r²SCAN, with Löwdin's projections of the states", "program": "our DFT code", "known_error": "In our tests on 61 crystals, our DFT code and VASP agreed within 0.05 eV on a centre and 1 point on a share nine times in ten, but another choice of orbitals often changes a share by 10 to 60% of itself, and typically moves a centre by 0.1 eV, or by 0.3 for an early metal's d and 0.7 for a metal's p."}, "notes": ["Our DFT code projects the states on free atoms' orbitals, made orthogonal by Löwdin's method, and our own script averages over energy, so counts and shares are approximate.", "A shell's centre is the mean energy of the middle 80% of its filled states, over all its element's atoms, and its marks are the means around their 10% and 90% points. Its count includes its share of the bonds, so a formally empty shell has one too.", "Energies are from the Fermi level, and states are counted down to −12 eV, or −17 for Mo 4d. A shell may have gaps between its marks, so its centre is a mean and needn't be a level. Weight in a distant band can pull a mark far out, and the centre too.", "Densities of states are of both spins, and are converged to about 5%, except beside narrow peaks and in dips. Those at the Fermi level are averaged over about 0.1 eV, so beside a steep edge they take in its tail.", "The rest of the states lies in shells that aren't named, such as most elements' outer s, or in no orbital, as between the atoms. Most metals' empty p shells aren't projected on, so their neighbours' counts and shares take in part of that weight.", "These states are calculated without spin–orbit coupling, which would split Pt 5d.", "The remaining notes are on the crystal's structure and ground state.", "r²SCAN can give a metal moments that are too large, or that the real one lacks, and can choose the wrong order."], "values": {"filled_shells": {"Mo 4d": {"electrons_per_atom": 5.0, "centre_eV": -3.56, "lower_mark_eV": -6.6, "upper_mark_eV": -0.6}, "Mn 3d": {"electrons_per_atom": 5.5, "centre_eV": -2.89, "lower_mark_eV": -5.3, "upper_mark_eV": -1.0}, "Pt 5d": {"electrons_per_atom": 8.9, "centre_eV": -3.51, "lower_mark_eV": -6.2, "upper_mark_eV": -0.8}}, "states_at_the_fermi_level_per_eV_per_atom": 1.06, "mean_states_per_eV_per_atom_in_ranges_from_the_fermi_level": {"−1.5 to 0 eV": 1.13, "−0.3 to 0 eV": 1.27, "0 to 0.3 eV": 0.89, "0 to 1.5 eV": 0.61}, "shares_at_the_fermi_level_percent": {"Pt 5d": 85, "Mo 4d": 7, "Mn 3d": 2, "the rest": 7}, "states_at_the_fermi_level_per_eV_per_atom_of_its_element": {"Mo 4d": 1.2, "Mn 3d": 0.29, "Pt 5d": 1.02}}, "structure": {"cell": {"a": 5.539, "c": 7.916}, "sites": [["Mo", "1a", 0, 0, 0], ["Mn", "1c", 0.5, 0.5, 0], ["Pt", "1b", 0, 0, 0.5], ["Pt", "1d", 0.5, 0.5, 0.5], ["Pt", "2e", 0, 0.5, 0.5], ["Pt", "2f", 0, 0.5, 0], ["Pt", "8r", 0.2486, 0.2486, 0.2429]], "relaxed_in": "r²SCAN", "starting_structure": "a calculated one from the Alexandria database"}, "ground_state": {"method": "r²SCAN", "program": "our DFT code", "energy_above_hull_meV_per_atom": 18, "magnetic_order": "antiferromagnetic"}, "notes_on_the_results": {"notes": ["Within 1.5 eV of the Fermi level the density of states, per eV and atom and averaged over about 0.1 eV, is highest (1.28) at −0.20 eV. Within 1.5 eV of the Fermi level it is lowest (0.43) at the upper end of that range."]}, "run_times": {"this_property": ["Our DFT code, r²SCAN single point with density of states (32 atoms, 5×5×5 k-mesh, 9×9×9 k-mesh for the density of states, spin-polarised): 2.7 min on 16 vCPUs (Intel Xeon)."]}}